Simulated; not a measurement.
{"formula": "C22H28K2O14", "space_group": "P-1", "property": "Bader charges", "method": {"name": "r²SCAN+rVV10, with Bader's analysis of the density", "program": "our DFT code", "known_error": "In our tests on over 100 crystals, our DFT code's and VASP's mean charges of an element differed by 0.01 e in the median, and by about 0.3 e at most, in perchlorates, where our DFT code's match a calculation with all the electrons."}, "notes": ["Sites are numbered by element in the order of the structure's list, and are given only where an element's atoms differ by 0.05 e or more.", "A Bader charge is not an oxidation state: in a salt it's usually smaller, and in an alloy it also counts how the atoms share the space.", "Our own script averages the atoms' charges, and gives any maximum of the density on a bond between two like atoms of a non-metal or metalloid to those atoms.", "The remaining notes are on the crystal's structure and ground state.", "The gap in r²SCAN+rVV10 is typically 20 to 30% too narrow, by our tests."], "structure": {"cell": {"a": 5.901, "b": 8.394, "c": 13.225, "alpha": 105.56, "beta": 98.17, "gamma": 93.51}, "sites": [["K", "2i", 0.2108, 0.0545, 0.4113], ["H", "2i", 0.0295, 0.3341, 0.1693], ["H", "2i", 0.0686, 0.4504, 0.3843], ["H", "2i", 0.2018, 0.2623, 0.6386], ["H", "2i", 0.2364, 0.4525, 0.5493], ["H", "2i", 0.2167, 0.1894, 0.0652], ["H", "2i", 0.2858, 0.8386, 0.2036], ["H", "2i", 0.2943, 0.1065, 0.6702], ["H", "2i", 0.3017, 0.3792, 0.3526], ["H", "2i", 0.308, 0.6706, 0.464], ["H", "2i", 0.3544, 0.5547, 0.2174], ["H", "2i", 0.326, 0.5528, 0.6681], ["H", "2i", 0.3432, 0.8154, 0.5692], ["H", "2i", 0.3577, 0.6114, 0.9037], ["H", "2i", 0.4256, 0.3321, 0.9215], ["C", "2i", -0.0023, 0.5447, 0.8419], ["C", "2i", 0.074, 0.2288, 0.8593], ["C", "2i", 0.1465, 0.7388, 0.1795], ["C", "2i", 0.1192, 0.0566, 0.8551], ["C", "2i", 0.1845, 0.5811, 0.1874], ["C", "2i", 0.216, 0.5141, 0.8826], ["C", "2i", 0.2541, 0.3571, 0.8924], ["C", "2i", 0.3238, 0.031, 0.9275], ["C", "2i", 0.3419, 0.1069, 0.0362], ["C", "2i", 0.4851, 0.9237, 0.8904], ["C", "2i", 0.484, 0.8457, 0.7737], ["O", "2i", -0.0075, 0.9366, 0.7959], ["O", "2i", 0.1839, 0.1409, 0.6208], ["O", "2i", 0.2036, 0.4701, 0.6219], ["O", "2i", 0.2238, 0.4293, 0.4126], ["O", "2i", 0.332, 0.791, 0.4921], ["O", "2i", 0.4329, 0.9309, 0.7105], ["O", "2i", 0.4597, 0.3006, 0.2518]], "relaxed_in": "r²SCAN+rVV10", "starting_structure": "a measured one from the Crystallography Open Database"}, "values": {"mean_charges_e": {"K": 0.89, "H": 0.39, "C": 0.22, "O": -1.26}, "charges_of_unlike_sites_e": {"H1": 0.09, "H2": 0.63, "H3": 0.63, "H4": 0.63, "H5": 0.09, "H6": 0.08, "H7": 0.61, "H8": 0.64, "H9": 0.61, "H10": 0.08, "H11": 0.63, "H12": 0.61, "H13": 0.07, "H14": 0.06, "C1": -0.04, "C2": -0.04, "C3": -0.05, "C4": 1.01, "C5": -0.03, "C6": -0.02, "C7": -0.05, "C8": -0.04, "C9": -0.03, "C10": -0.02, "C11": 1.77, "O1": -1.19, "O2": -1.26, "O3": -1.26, "O4": -1.28, "O5": -1.25, "O6": -1.29, "O7": -1.28}, "mean_basin_volumes_Å3": {"K": 20.1, "H": 3.7, "C": 10.0, "O": 18.1}}, "ground_state": {"method": "r²SCAN+rVV10", "program": "our DFT code", "energy_above_hull_meV_per_atom": 125, "magnetic_order": "none"}, "notes_on_the_results": {"notes": ["The remaining notes are on the crystal's structure and ground state.", "Its volume ends 6% smaller than in the measured structure from which it began. The calculation leaves out thermal and zero-point expansion."]}, "run_times": {"this_property": ["Our DFT code, r²SCAN+rVV10 single point with Bader charges (66 atoms, 80 k-points): 1.8 min on 16 vCPUs (AMD EPYC)."]}}